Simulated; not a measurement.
{"formula": "GaBi", "space_group": "F-43m", "property": "relaxed structure and formation energy", "method": {"name": "r²SCAN+rVV10", "program": "dft", "known_error": "On compounds with a large volume per atom in our tests, it missed measured formation enthalpies by 0.06 eV per atom and volumes by 1.7% on average. Its competing phases and elements may have used one too. Put on one zero, their energies agreed within 0.13 meV per atom in nine of ten, but about one magnetic run in fifty ended in another state."}, "notes": ["A learned potential took the relaxation's first steps, and DFT finished it. No distortion of lower symmetry was looked for, except any that an order of spins or orbitals brings, so the crystal may be unstable against one.", "The hull is built from a list of measured and predicted phases of these elements, in the same method. Most of those were relaxed by a learned potential and then loosely by DFT, which in a few left the potential's cell as it was.", "Without spin–orbit coupling, which lowers free atoms of Tl, Pb, Bi and Po, the cohesive energy is too high.", "The formation energy is relative to α-Ga and rhombohedral Bi.", "The relaxed crystal is itself among the listed phases, one from the Materials Project."], "caution": "Some of these results are doubtful; see the notes after them.", "values": {"formation_energy_eV_per_atom": 0.005, "energy_above_hull_meV_per_atom": 5, "cohesive_energy_eV_per_atom": 2.78, "band_gap_eV": 0.0, "states_at_fermi_level_per_eV_per_atom": 0.05, "unenhanced_sommerfeld_coefficient_mJ_per_K2_per_mol_of_atoms": 0.12, "density_g_per_cm3": 7.34, "volume_Å3_per_atom": 31.52, "magnetic_order": "none", "formation_energy_with_spin_orbit_eV_per_atom": 0.027, "band_gap_with_spin_orbit_eV": 0.0, "states_at_fermi_level_with_spin_orbit_per_eV_per_atom": null, "dimensions_of_bonding": 3, "is_polar": false, "nearest_neighbours_Å": {"Ga–Bi": 2.74}, "neighbours": {"Ga": "4 Bi at 2.74 Å [tetrahedron]", "Bi": "4 Ga at 2.74 Å [tetrahedron]"}, "lowest_mixture_of_other_formulas": [{"formula": "Bi", "share_of_atoms": 0.5}, {"formula": "Ga", "share_of_atoms": 0.5}], "energy_above_that_mixture_meV_per_atom": 5}, "structure": {"cell": {"a": 6.318}, "sites": [["Ga", "4a", 0, 0, 0], ["Bi", "4c", 0.25, 0.25, 0.25]], "relaxed_in": "r²SCAN+rVV10", "before_relaxation": {"source": "a calculated one from the Materials Project", "space_group": "F-43m", "cell": {"a": 6.365}, "sites": [["Ga", "4a", 0, 0, 0], ["Bi", "4c", 0.25, 0.25, 0.25]]}}, "notes_on_the_results": {"notes": ["The values with spin–orbit coupling rest on a further run, with no atom moved. All the others leave it out. In our tests on four compounds of Pb, formation energies lay 0.12 eV per atom below measured enthalpies on average without the coupling, and 0.03 below with it. The states vary steeply with energy near the Fermi level, so their average can be far from the density at that level itself.", "The states at the Fermi level are averaged over about 0.1 eV. Its bands overlap so little that this average may be what gives it most of them, so they and the Sommerfeld coefficient are only rough.", "Only estimates put some other structures of this formula higher, so one may still be lower. They rest partly on a stored DFT result in the DFT code's r²SCAN, shifted by a fit to the scale of the DFT code's r²SCAN+rVV10, and partly on a structure that a learned potential relaxed, and DFT didn't. The nearest are in space groups P6_3mc and P4/nmm, and are estimated to lie about 5 and 95 meV per atom higher.", "No moments survive from a start with parallel spins.", "It has no gap, as the valence and conduction bands overlap, by at least 0.16 eV.", "With spin–orbit coupling it has no gap, as the valence and conduction bands overlap by at least 0.70 eV. Without it there is none, as they overlap by at least 0.16 eV. The two overlaps come from different k-points, so a change in them needn't all be the coupling's.", "Its bands, in r²SCAN+rVV10, touch or overlap only slightly, and that functional can close a real gap.", "No value is given for the states at the Fermi level with spin–orbit coupling, since the states vary too steeply with energy there for an average to describe them."]}, "run_times": {"relaxation_and_ground_state": ["r²SCAN+rVV10 single point, 3 runs (2 atoms): from 4 s (5×5×5 k-mesh, spin-polarised) to 5 s (1,024 k-points, light settings) on 4 vCPUs (AMD EPYC), summing to 14 s.", "r²SCAN+rVV10 relaxation, 2 runs (2 atoms, 4 steps): 7 s (11×11×11 k-mesh) and 9 s (15×15×15 k-mesh) on 4 vCPUs (AMD EPYC).", "r²SCAN+rVV10 single point with band energies, 3 runs (2 atoms, 9×9×9 k-mesh): from 4 s (bands at 19 k-points) to 8 s (bands at 376 k-points) on 4 vCPUs (AMD EPYC), summing to 18 s.", "r²SCAN+rVV10 single point with density of states (2 atoms, 13×13×13 k-mesh): 6 s on 4 vCPUs (AMD EPYC).", "r²SCAN+rVV10+SOC single point with density of states (2 atoms, 13×13×13 k-mesh): 8 s on 16 vCPUs (AMD EPYC).", "r²SCAN+rVV10+SOC single point with band energies (2 atoms, 13×13×13 k-mesh, bands at 8 k-points): 14 s on 4 vCPUs (AMD EPYC).", "Together these used 6.7 vCPU-minutes."]}}